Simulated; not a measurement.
{"formula": "Fe2CuZn", "space_group": "Cmm2", "property": "magnetic moments under pressure", "method": {"name": "r²SCAN, from cells of slightly less and more volume with the shape and atoms relaxed, at 0 K", "program": "dft", "known_error": "In our tests of r²SCAN on three strongly magnetic metals, the net moment's fall with pressure was within 12% of the measured one in two of them, but three times too small in YFe₂, and in 29 crystals whose d ln m/d ln V was 1 or more, another meta-GGA found no magnetic order in half, and typically differed by a factor of two in the rest."}, "notes": ["The remaining notes are on the crystal's structure and ground state.", "r²SCAN puts the magnetic metals Cr, Fe and Co too low in energy beside many of their compounds, so one that has been made can seem unstable, most of all where that element is among its competing phases.", "r²SCAN can give a metal moments that are too large, or that the real one lacks, and can choose the wrong order."], "caution": "The crystal's structure or ground state is in some doubt; see the notes after the results.", "values": {"log_moment_slope_with_log_volume": 0.5, "hydrostatic_bulk_modulus_GPa": 148}, "structure": {"cell": {"a": 3.108, "b": 3.941, "c": 7.954}, "sites": [["Fe", "2a", 0, 0, 0], ["Fe", "2b", 0, 0.5, 0.2437], ["Cu", "2a", 0, 0, 0.492], ["Zn", "2b", 0, 0.5, 0.7422]], "relaxed_in": "r²SCAN", "starting_structure": "a calculated one from the Alexandria database"}, "ground_state": {"method": "r²SCAN", "program": "dft", "energy_above_hull_meV_per_atom": 67, "magnetic_order": "antiferromagnetic", "kind_of_order_is_decided_in_this_method": false}, "notes_on_the_results": {"notes": ["With 2% less and more volume (steps of 0.02 in ln V), and the shape and atoms relaxed, in the same magnetic order, the pressure changes by +3.09 and −2.81 GPa, which is a bulk modulus of 148 GPa. Each 1% of volume changes a by 0.43%, b by 0.26% and c by 0.31%.", "The integral of the spin density's size, which is 1.56 μB per atom, changes by −1.01% when squeezed and by +0.99% when stretched, so d ln m/d ln V is 0.50.", "The remaining notes are on the crystal's structure and ground state.", "The magnetic order is undecided, since the lowest states are too close to rank with confidence."]}, "run_times": {"this_property": ["r²SCAN relaxation in a fixed cell, 8 runs (8 atoms, 1,024 k-points, spin-polarised): from 16 s (3 steps) to 67 s (1 step) on 16 vCPUs, summing to 5.0 min."]}}